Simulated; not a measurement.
{"material": "amorphous HfO₂ on GaP", "family": "amorphous insulators on silicon, germanium and other cubic channels", "design": {"channel": "GaP", "host": "Hf", "guest": null, "share": 0.5, "nitrogen": 0}, "what": "one periodic stack of amorphous HfO₂ and GaP(001), with two interfaces", "formula": "Ga48Hf38O88P40", "method": "A stack is periodic, with two abrupt interfaces on GaP(001), and has no native oxide, interlayer, hydrogen or fixed charge. Both of the channel's faces end in Ga. The insulator has just enough extra anions to take the electrons of the faces' cut bonds. The insulator was melted and quenched between the faces by the learned potential PET-MAD, with every mass set to 25 u, under restraints that keep the channel whole, its back bonds free of anions, the anions apart and the film unpolarised. Then r²SCAN relaxed it for up to about eight steps at one k-point, with the channel's inner planes held, and lined up the two sides by the potentials at their atoms. The insulator's edges are medians over 6 cells of the glass alone, which PET-MAD quenched and r²SCAN relaxed. They are from PBE0 with 1/ε∞ of exact exchange, in one snapshot of PET-MAD's zero-point and 300 K vibrations. The channel's edges are HSE06's at r²SCAN's lattice, with the valence edge raised as spin–orbit coupling raises r²SCAN's. The code is our DFT code, but for the channel's lattice and spin–orbit shift and the glass's ε∞, which are VASP's.", "check_against_measurements": {"summary": "This method failed its check, against internal photoemission from one group on 12 channels and photoemission from seven groups on silicon. Between channels, a change in the insulator's conduction edge over the channel's valence edge was 0.68 eV off (root mean square), where 0.5 was allowed and predicting no change gives 0.70. A change of insulator was 0.69 eV off for electrons, against 0.64, and 0.87 for holes, against 0.92. Without silica, both were about twice as far off as predicting no change. Against internal photoemission, the conduction edges of insulators other than silica lay 0.5 eV too low on silicon, on average, and 0.5 eV too high on germanium. Barriers for holes were 0.7 eV too high on average, and Al₂O₃'s and HfO₂'s on silicon 0.9 to 2.3 eV too high. Nine of the alloy channels weren't compared, SiGe among them. The channel's gap, which the barrier for electrons subtracts, is unchecked, as are the density, the permittivity and the bonds.", "properties": {}}, "caveats": ["The potential feels no long-range field, and it sets where the ions near the interface end up, and so the interface's dipole. Melting eight pairs again in r²SCAN moved their mean barriers by up to 0.7 eV, and the standard errors leave that out.", "A stack has a gap if r²SCAN gives it over 0.3 eV at its one k-point. The others are averaged in, and the mean is unsound if they are the majority.", "By our own rule, a cell is partly crystallised if its cations' strongest Bragg peak is over half a perfect crystal's. Glassy ones have 0.15 to 0.4 of it, and some lie between.", "The hybrid's gaps of these glasses can miss those of real films by about 2 eV either way. Silica's is 9.9 eV against a measured 8.9 (Afanas'ev and Stesmans, 2000)."], "this_stack": {"electron_barrier_ev": 1.602, "hole_barrier_ev": 2.392, "r2scan_gap_at_one_k_point_ev": 1.685}, "mean_of_all_stacks": {"electron_barrier_ev": 1.672, "hole_barrier_ev": 2.322, "percent_with_a_gap": 100.0}, "partly_crystallised": false, "strongest_bragg_peak_of_the_cations": 0.414, "mean_atom_of_the_channel_faces": {"bonds_to_insulator_anions": 1.938, "bonds_to_insulator_cations": 0.0, "bonds_along_the_face": 0.0, "share_with_under_four_bonds": 0.125}, "largest_force_left_ev_angstrom": 0.066, "quench_ps": 13.8, "structure_from_learned_potential": {"lattice_angstrom": [[10.9, 0.0, 0.0], [0.0, 10.9, 0.0], [0.0, 0.0, 29.178]], "sites_fractional": [["Ga", 0.0066, 0.0241, 0.4699], ["Ga", 0.2526, 0.2053, 0.4762], ["Ga", 0.9972, 0.4921, 0.466], ["Ga", 0.2083, 0.7279, 0.465], ["Ga", 0.5258, 0.9923, 0.4722], ["Ga", 0.7556, 0.3167, 0.471], ["Ga", 0.483, 0.5315, 0.4671], ["Ga", 0.7381, 0.7094, 0.4715], ["P", 0.1355, 0.3587, 0.4273], ["P", 0.3814, 0.1056, 0.424], ["P", 0.1091, 0.8789, 0.4218], ["P", 0.3623, 0.6405, 0.4171], ["P", 0.6052, 0.3863, 0.42], ["P", 0.8656, 0.1441, 0.4284], ["P", 0.6424, 0.868, 0.4238], ["P", 0.8757, 0.6184, 0.4187], ["Ga", 0.0017, 0.2505, 0.3768], ["Ga", 0.248, 0.9952, 0.375], ["Ga", 0.9938, 0.7488, 0.3732], ["Ga", 0.2478, 0.4939, 0.3755], ["Ga", 0.4956, 0.2448, 0.3754], ["Ga", 0.7555, 0.0036, 0.3767], ["Ga", 0.5041, 0.7566, 0.3742], ["Ga", 0.7445, 0.498, 0.3733], ["P", 0.125, 0.125, 0.3269], ["P", 0.375, 0.375, 0.3269], ["P", 0.125, 0.625, 0.3269], ["P", 0.375, 0.875, 0.3269], ["P", 0.625, 0.125, 0.3269], ["P", 0.875, 0.375, 0.3269], ["P", 0.625, 0.625, 0.3269], ["P", 0.875, 0.875, 0.3269], ["Ga", 0.0, 0.0, 0.2802], ["Ga", 0.25, 0.25, 0.2802], ["Ga", 0.0, 0.5, 0.2802], ["Ga", 0.25, 0.75, 0.2802], ["Ga", 0.5, 0.0, 0.2802], ["Ga", 0.75, 0.25, 0.2802], ["Ga", 0.5, 0.5, 0.2802], ["Ga", 0.75, 0.75, 0.2802], ["P", 0.125, 0.375, 0.2335], ["P", 0.375, 0.125, 0.2335], ["P", 0.125, 0.875, 0.2335], ["P", 0.375, 0.625, 0.2335], ["P", 0.625, 0.375, 0.2335], ["P", 0.875, 0.125, 0.2335], ["P", 0.625, 0.875, 0.2335], ["P", 0.875, 0.625, 0.2335], ["Ga", 0.0, 0.25, 0.1868], ["Ga", 0.25, 0.0, 0.1868], ["Ga", 0.0, 0.75, 0.1868], ["Ga", 0.25, 0.5, 0.1868], ["Ga", 0.5, 0.25, 0.1868], ["Ga", 0.75, 0.0, 0.1868], ["Ga", 0.5, 0.75, 0.1868], ["Ga", 0.75, 0.5, 0.1868], ["P", 0.125, 0.125, 0.1401], ["P", 0.375, 0.375, 0.1401], ["P", 0.125, 0.625, 0.1401], ["P", 0.375, 0.875, 0.1401], ["P", 0.625, 0.125, 0.1401], ["P", 0.875, 0.375, 0.1401], ["P", 0.625, 0.625, 0.1401], ["P", 0.875, 0.875, 0.1401], ["Ga", 0.0028, 0.9951, 0.0934], ["Ga", 0.2523, 0.2458, 0.0933], ["Ga", 0.0047, 0.4972, 0.094], ["Ga", 0.2514, 0.7436, 0.0924], ["Ga", 0.5045, 0.9965, 0.0937], ["Ga", 0.7525, 0.2487, 0.0945], ["Ga", 0.5013, 0.501, 0.093], ["Ga", 0.7487, 0.7546, 0.0927], ["P", 0.1411, 0.3776, 0.0439], ["P", 0.3769, 0.1174, 0.0465], ["P", 0.1186, 0.8643, 0.0453], ["P", 0.379, 0.6243, 0.0442], ["P", 0.6317, 0.3741, 0.0485], ["P", 0.8739, 0.1176, 0.0464], ["P", 0.6279, 0.8829, 0.0429], ["P", 0.8794, 0.6248, 0.0509], ["Ga", 0.9886, 0.2648, 0.0116], ["Ga", 0.2772, 0.9582, 0.0085], ["Ga", 0.0037, 0.7234, 0.9975], ["Ga", 0.2982, 0.4705, 0.9953], ["Ga", 0.5151, 0.2408, 0.004], ["Ga", 0.7326, 0.0253, 0.9936], ["Ga", 0.4954, 0.7636, 0.9959], ["Ga", 0.7319, 0.5314, 0.007], ["O", 0.1777, 0.9395, 0.6499], ["O", 0.9552, 0.4595, 0.6811], ["O", 0.4541, 0.2887, 0.732], ["O", 0.5463, 0.7971, 0.9335], ["O", 0.7151, 0.1796, 0.6915], ["Hf", 0.3022, 0.0444, 0.7737], ["O", 0.9385, 0.9507, 0.8344], ["Hf", 0.1343, 0.6276, 0.7472], ["O", 0.9632, 0.9825, 0.7085], ["O", 0.6732, 0.4136, 0.6923], ["O", 0.6264, 0.3793, 0.9371], ["O", 0.1607, 0.336, 0.6516], ["Hf", 0.6308, 0.0441, 0.7381], ["Hf", 0.4626, 0.3991, 0.9079], ["O", 0.03, 0.7196, 0.6966], ["O", 0.9558, 0.9539, 0.5249], ["O", 0.5124, 0.6151, 0.7693], ["Hf", 0.1101, 0.9922, 0.5692], ["O", 0.5129, 0.7773, 0.8453], ["O", 0.9453, 0.0108, 0.6146], ["O", 0.5054, 0.0898, 0.6886], ["O", 0.6088, 0.6304, 0.9847], ["Hf", 0.1611, 0.5895, 0.9051], ["O", 0.5037, 0.2469, 0.8708], ["O", 0.129, 0.4312, 0.8725], ["O", 0.2982, 0.935, 0.8331], ["O", 0.031, 0.7469, 0.7869], ["O", 0.4878, 0.1, 0.7856], ["O", 0.5046, 0.6831, 0.676], ["O", 0.6158, 0.1376, 0.9707], ["Hf", 0.453, 0.5526, 0.6253], ["Hf", 0.1143, 0.8715, 0.8354], ["Hf", 0.8537, 0.3238, 0.7014], ["O", 0.136, 0.1467, 0.6043], ["Hf", 0.2812, 0.3286, 0.7042], ["O", 0.8037, 0.7075, 0.5313], ["O", 0.9105, 0.2304, 0.6418], ["Hf", 0.8009, 0.3782, 0.9181], ["O", 0.3963, 0.2072, 0.6234], ["O", 0.1154, 0.3981, 0.5575], ["Hf", 0.6999, 0.5167, 0.5552], ["O", 0.6729, 0.9819, 0.8488], ["Hf", 0.0028, 0.4365, 0.6164], ["O", 0.8271, 0.4331, 0.7606], ["Hf", 0.4134, 0.7514, 0.7298], ["O", 0.8425, 0.4646, 0.8578], ["Hf", 0.8684, 0.8163, 0.704], ["O", 0.5402, 0.56, 0.883], ["O", 0.0994, 0.5905, 0.6105], ["Hf", 0.4622, 0.2858, 0.8017], ["Hf", 0.4147, 0.618, 0.8294], ["O", 0.3782, 0.4365, 0.8382], ["Hf", 0.6613, 0.6618, 0.9167], ["O", 0.0611, 0.8155, 0.5856], ["Hf", 0.9355, 0.0583, 0.7745], ["O", 0.3417, 0.9233, 0.7219], ["O", 0.6199, 0.3842, 0.7968], ["Hf", 0.1253, 0.3548, 0.8113], ["O", 0.4976, 0.8663, 0.512], ["O", 0.2697, 0.2301, 0.795], ["O", 0.8989, 0.811, 0.963], ["O", 0.3496, 0.8583, 0.9677], ["Hf", 0.6756, 0.542, 0.7437], ["O", 0.1094, 0.6005, 0.4933], ["O", 0.3017, 0.9852, 0.5767], ["O", 0.2584, 0.7601, 0.5242], ["Hf", 0.8723, 0.8372, 0.5717], ["Hf", 0.5325, 0.2395, 0.5538], ["O", 0.8638, 0.4272, 0.4968], ["Hf", 0.2258, 0.5717, 0.5501], ["O", 0.6244, 0.5944, 0.494], ["O", 0.5667, 0.4163, 0.5997], ["O", 0.0372, 0.5165, 0.7939], ["O", 0.2056, 0.4407, 0.7492], ["O", 0.4021, 0.3358, 0.9731], ["Hf", 0.3562, 0.0249, 0.6527], ["O", 0.78, 0.0126, 0.9324], ["O", 0.4172, 0.4293, 0.6734], ["Hf", 0.7722, 0.076, 0.632], ["O", 0.3151, 0.5113, 0.934], ["Hf", 0.7917, 0.3124, 0.8127], ["O", 0.2871, 0.6893, 0.7821], ["O", 0.7157, 0.9424, 0.6802], ["O", 0.1198, 0.0094, 0.7841], ["O", 0.3476, 0.2493, 0.5291], ["O", 0.9228, 0.3116, 0.9596], ["Hf", 0.915, 0.6212, 0.8269], ["Hf", 0.6739, 0.8317, 0.8117], ["O", 0.4763, 0.8902, 0.6281], ["O", 0.3188, 0.4567, 0.595], ["O", 0.8392, 0.77, 0.6366], ["O", 0.6367, 0.1829, 0.6078], ["O", 0.602, 0.6549, 0.5943], ["Hf", 0.5528, 0.2792, 0.6665], ["O", 0.5602, 0.8688, 0.7565], ["Hf", 0.0562, 0.1125, 0.6686], ["O", 0.7644, 0.1544, 0.7767], ["Hf", 0.9001, 0.8919, 0.9032], ["O", 0.0848, 0.9184, 0.9005], ["O", 0.2874, 0.7044, 0.8752], ["O", 0.2607, 0.6773, 0.6955], ["Hf", 0.3956, 0.8363, 0.5632], ["O", 0.0251, 0.6981, 0.8742], ["O", 0.5748, 0.1137, 0.5112], ["O", 0.1055, 0.6163, 0.9682], ["Hf", 0.4008, 0.8682, 0.8939], ["O", 0.7921, 0.9188, 0.763], ["O", 0.1383, 0.0963, 0.5049], ["Hf", 0.6243, 0.1028, 0.8959], ["O", 0.4599, 0.029, 0.9045], ["O", 0.8425, 0.4835, 0.592], ["Hf", 0.2443, 0.2909, 0.5865], ["O", 0.6569, 0.3472, 0.5243], ["O", 0.78, 0.7559, 0.8745], ["Hf", 0.6417, 0.789, 0.6421], ["O", 0.3212, 0.6892, 0.6026], ["O", 0.9879, 0.2068, 0.7265], ["O", 0.9773, 0.2472, 0.8143], ["O", 0.7587, 0.6631, 0.7935], ["O", 0.7542, 0.2363, 0.8753], ["O", 0.717, 0.9276, 0.5914], ["O", 0.7979, 0.5505, 0.9462], ["Hf", 0.1507, 0.7473, 0.643], ["O", 0.2401, 0.1379, 0.7019], ["O", 0.7253, 0.6925, 0.7053], ["O", 0.3732, 0.5227, 0.5142]]}, "structure_after_r2scan": {"lattice_angstrom": [[10.9, 0.0, 0.0], [0.0, 10.9, 0.0], [0.0, 0.0, 29.178]], "sites_fractional": [["Ga", 0.0064, 0.0273, 0.4683], ["Ga", 0.2522, 0.2096, 0.4754], ["Ga", 0.0016, 0.4909, 0.4641], ["Ga", 0.21, 0.7311, 0.4633], ["Ga", 0.5278, 0.0009, 0.4707], ["Ga", 0.7556, 0.3182, 0.4703], ["Ga", 0.4832, 0.5334, 0.4662], ["Ga", 0.7391, 0.7149, 0.4705], ["P", 0.1388, 0.3597, 0.4256], ["P", 0.3813, 0.1089, 0.4232], ["P", 0.1096, 0.8815, 0.4209], ["P", 0.3634, 0.6427, 0.4159], ["P", 0.6049, 0.3872, 0.4197], ["P", 0.8655, 0.1459, 0.427], ["P", 0.6433, 0.8717, 0.4232], ["P", 0.8767, 0.6204, 0.4185], ["Ga", 0.0023, 0.2512, 0.3763], ["Ga", 0.2488, 0.9966, 0.3748], ["Ga", 0.9949, 0.7498, 0.3729], ["Ga", 0.2495, 0.4954, 0.375], ["Ga", 0.4964, 0.2457, 0.3751], ["Ga", 0.7575, 0.0052, 0.3762], ["Ga", 0.5059, 0.7586, 0.3741], ["Ga", 0.7455, 0.4992, 0.3734], ["P", 0.125, 0.125, 0.3269], ["P", 0.375, 0.375, 0.3269], ["P", 0.125, 0.625, 0.3269], ["P", 0.375, 0.875, 0.3269], ["P", 0.625, 0.125, 0.3269], ["P", 0.875, 0.375, 0.3269], ["P", 0.625, 0.625, 0.3269], ["P", 0.875, 0.875, 0.3269], ["Ga", 0.0, 0.0, 0.2802], ["Ga", 0.25, 0.25, 0.2802], ["Ga", 0.0, 0.5, 0.2802], ["Ga", 0.25, 0.75, 0.2802], ["Ga", 0.5, 0.0, 0.2802], ["Ga", 0.75, 0.25, 0.2802], ["Ga", 0.5, 0.5, 0.2802], ["Ga", 0.75, 0.75, 0.2802], ["P", 0.125, 0.375, 0.2335], ["P", 0.375, 0.125, 0.2335], ["P", 0.125, 0.875, 0.2335], ["P", 0.375, 0.625, 0.2335], ["P", 0.625, 0.375, 0.2335], ["P", 0.875, 0.125, 0.2335], ["P", 0.625, 0.875, 0.2335], ["P", 0.875, 0.625, 0.2335], ["Ga", 0.0, 0.25, 0.1868], ["Ga", 0.25, 0.0, 0.1868], ["Ga", 0.0, 0.75, 0.1868], ["Ga", 0.25, 0.5, 0.1868], ["Ga", 0.5, 0.25, 0.1868], ["Ga", 0.75, 0.0, 0.1868], ["Ga", 0.5, 0.75, 0.1868], ["Ga", 0.75, 0.5, 0.1868], ["P", 0.125, 0.125, 0.1401], ["P", 0.375, 0.375, 0.1401], ["P", 0.125, 0.625, 0.1401], ["P", 0.375, 0.875, 0.1401], ["P", 0.625, 0.125, 0.1401], ["P", 0.875, 0.375, 0.1401], ["P", 0.625, 0.625, 0.1401], ["P", 0.875, 0.875, 0.1401], ["Ga", 0.001, 0.997, 0.0932], ["Ga", 0.2512, 0.2464, 0.0928], ["Ga", 0.0035, 0.498, 0.0934], ["Ga", 0.2503, 0.7448, 0.0923], ["Ga", 0.5032, 0.9976, 0.0932], ["Ga", 0.7509, 0.2501, 0.0939], ["Ga", 0.4996, 0.5025, 0.0926], ["Ga", 0.748, 0.7548, 0.0924], ["P", 0.1395, 0.3788, 0.0429], ["P", 0.3758, 0.1185, 0.0452], ["P", 0.1167, 0.865, 0.0451], ["P", 0.3767, 0.626, 0.043], ["P", 0.6293, 0.3756, 0.047], ["P", 0.8712, 0.1184, 0.0452], ["P", 0.627, 0.8841, 0.0419], ["P", 0.8757, 0.6236, 0.0495], ["Ga", 0.9852, 0.2671, 0.0101], ["Ga", 0.2736, 0.9598, 0.0069], ["Ga", 0.0008, 0.7259, 0.9973], ["Ga", 0.2943, 0.4726, 0.9933], ["Ga", 0.5125, 0.2427, 0.0017], ["Ga", 0.7305, 0.0266, 0.9915], ["Ga", 0.493, 0.7665, 0.9947], ["Ga", 0.7254, 0.5338, 0.0043], ["O", 0.1746, 0.945, 0.6478], ["O", 0.9467, 0.4683, 0.6777], ["O", 0.4507, 0.2947, 0.7298], ["O", 0.5454, 0.8059, 0.9325], ["O", 0.7104, 0.1883, 0.6895], ["Hf", 0.2982, 0.0514, 0.7716], ["O", 0.9362, 0.9589, 0.8331], ["Hf", 0.131, 0.6365, 0.7459], ["O", 0.9573, 0.9918, 0.7062], ["O", 0.668, 0.4228, 0.6899], ["O", 0.623, 0.3795, 0.9361], ["O", 0.1568, 0.3436, 0.6503], ["Hf", 0.6263, 0.0511, 0.7369], ["Hf", 0.4605, 0.4023, 0.9066], ["O", 0.0266, 0.7281, 0.6952], ["O", 0.9537, 0.9601, 0.5231], ["O", 0.5102, 0.6219, 0.7684], ["Hf", 0.1077, 0.9989, 0.5676], ["O", 0.5127, 0.7813, 0.8449], ["O", 0.9415, 0.0192, 0.6122], ["O", 0.5029, 0.0959, 0.6868], ["O", 0.6029, 0.633, 0.9817], ["Hf", 0.1586, 0.598, 0.9042], ["O", 0.5012, 0.2525, 0.8683], ["O", 0.122, 0.4444, 0.8695], ["O", 0.2959, 0.9406, 0.83], ["O", 0.0297, 0.7547, 0.7864], ["O", 0.4826, 0.1079, 0.7833], ["O", 0.4998, 0.692, 0.6752], ["O", 0.6124, 0.1377, 0.9685], ["Hf", 0.4462, 0.5607, 0.625], ["Hf", 0.1126, 0.881, 0.8337], ["Hf", 0.849, 0.3313, 0.6993], ["O", 0.1345, 0.1534, 0.6027], ["Hf", 0.2754, 0.335, 0.7034], ["O", 0.801, 0.7162, 0.5304], ["O", 0.9068, 0.2393, 0.6392], ["Hf", 0.7973, 0.3829, 0.9165], ["O", 0.3931, 0.2144, 0.6222], ["O", 0.1133, 0.4034, 0.5553], ["Hf", 0.6905, 0.5278, 0.5552], ["O", 0.6684, 0.9903, 0.8455], ["Hf", 0.9974, 0.4438, 0.6137], ["O", 0.8223, 0.4378, 0.7582], ["Hf", 0.4094, 0.7584, 0.7294], ["O", 0.8387, 0.4699, 0.8558], ["Hf", 0.8639, 0.8232, 0.703], ["O", 0.5388, 0.5631, 0.8815], ["O", 0.0947, 0.5977, 0.6081], ["Hf", 0.457, 0.2927, 0.7999], ["Hf", 0.4127, 0.6231, 0.8286], ["O", 0.3738, 0.4426, 0.8363], ["Hf", 0.6571, 0.6698, 0.9145], ["O", 0.0588, 0.8221, 0.5838], ["Hf", 0.9325, 0.0664, 0.7733], ["O", 0.3388, 0.9301, 0.7201], ["O", 0.6154, 0.3901, 0.7942], ["Hf", 0.1194, 0.3651, 0.8088], ["O", 0.4952, 0.8786, 0.511], ["O", 0.2645, 0.2403, 0.7906], ["O", 0.8985, 0.8142, 0.9617], ["O", 0.344, 0.8609, 0.9651], ["Hf", 0.6724, 0.5483, 0.7422], ["O", 0.1121, 0.6031, 0.4905], ["O", 0.299, 0.9908, 0.5746], ["O", 0.259, 0.7652, 0.5223], ["Hf", 0.8702, 0.8462, 0.5708], ["Hf", 0.5322, 0.2481, 0.5516], ["O", 0.8731, 0.4185, 0.4935], ["Hf", 0.2235, 0.5782, 0.5485], ["O", 0.6254, 0.5993, 0.4919], ["O", 0.5609, 0.427, 0.5979], ["O", 0.0285, 0.5238, 0.7906], ["O", 0.1997, 0.4503, 0.7471], ["O", 0.3978, 0.3377, 0.9709], ["Hf", 0.3526, 0.0322, 0.651], ["O", 0.7776, 0.0138, 0.93], ["O", 0.4096, 0.436, 0.6721], ["Hf", 0.7679, 0.0832, 0.6305], ["O", 0.3121, 0.5158, 0.9319], ["Hf", 0.7868, 0.319, 0.8109], ["O", 0.2849, 0.6946, 0.7809], ["O", 0.7106, 0.9496, 0.6791], ["O", 0.1161, 0.0174, 0.7818], ["O", 0.3459, 0.2545, 0.528], ["O", 0.9173, 0.3162, 0.9585], ["Hf", 0.9122, 0.628, 0.8267], ["Hf", 0.6721, 0.8378, 0.8103], ["O", 0.4734, 0.8986, 0.6266], ["O", 0.3144, 0.4644, 0.5939], ["O", 0.8359, 0.7796, 0.6355], ["O", 0.6338, 0.1904, 0.6055], ["O", 0.5933, 0.6669, 0.5927], ["Hf", 0.5477, 0.2857, 0.6655], ["O", 0.5571, 0.8752, 0.7553], ["Hf", 0.0526, 0.1208, 0.6669], ["O", 0.7614, 0.1625, 0.774], ["Hf", 0.9026, 0.8943, 0.902], ["O", 0.0867, 0.9277, 0.8988], ["O", 0.2845, 0.7112, 0.8733], ["O", 0.2575, 0.6847, 0.6941], ["Hf", 0.3945, 0.8431, 0.5621], ["O", 0.021, 0.7086, 0.8739], ["O", 0.5788, 0.1281, 0.5071], ["O", 0.1026, 0.6204, 0.9671], ["Hf", 0.3978, 0.8735, 0.893], ["O", 0.7896, 0.9253, 0.7617], ["O", 0.1376, 0.1004, 0.5026], ["Hf", 0.6218, 0.1075, 0.8944], ["O", 0.4562, 0.035, 0.9012], ["O", 0.8388, 0.4922, 0.5879], ["Hf", 0.2418, 0.2983, 0.5856], ["O", 0.6555, 0.3586, 0.523], ["O", 0.7783, 0.7618, 0.8719], ["Hf", 0.6372, 0.7972, 0.6415], ["O", 0.3167, 0.6971, 0.6018], ["O", 0.9859, 0.2165, 0.7239], ["O", 0.9734, 0.2545, 0.8116], ["O", 0.7599, 0.6694, 0.7908], ["O", 0.7501, 0.2425, 0.8733], ["O", 0.7136, 0.9364, 0.5899], ["O", 0.7912, 0.5558, 0.9432], ["Hf", 0.1475, 0.7533, 0.6414], ["O", 0.2363, 0.1439, 0.6995], ["O", 0.7215, 0.6987, 0.7033], ["O", 0.3737, 0.5282, 0.5135]]}, "definitions": "The barrier for holes is the channel's valence edge less the insulator's, and that for electrons is the insulator's conduction edge less the channel's. By our own rule, the glass's valence edge passes over one filled level for every 20 anions, which in oxides usually puts it 0.2 to 0.7 eV under the highest, and with nitrogen can put it further. Its conduction edge passes over up to as many empty levels that are spread over fewer than ten atoms.", "run_times": ["r²SCAN and HSE06 on the channel's crystal in our DFT code (8 atoms): 15 s on 16 vCPUs (AMD EPYC).", "melt, quench and vibrations of the glass with PET-MAD, 6 runs (99 atoms): 858 to 1,550 s each on 4 vCPUs (AMD EPYC, Intel Xeon).", "r²SCAN relaxation of the glass in our DFT code, 6 runs (99 atoms): 121 to 575 s each on 16 vCPUs (AMD EPYC, Intel Xeon).", "levels of the glass in our DFT code, once with HSE06 and twice with dielectric-dependent PBE0, 6 runs (99 atoms): 457 to 883 s each on 16 vCPUs (AMD EPYC, Intel Xeon).", "melt and quench of the insulator on the channel with PET-MAD, 10 runs (214 atoms): 559 to 2,230 s each on 16 vCPUs (AMD EPYC, Intel Xeon).", "r²SCAN relaxation of the stack in our DFT code, 10 runs (214 atoms): 321 to 572 s each on 16 vCPUs (AMD EPYC, Intel Xeon)."]}